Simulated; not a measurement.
{"formula": "BaSrMg2Ge2", "space_group": "P4mm", "property": "relaxed structure and formation energy", "method": {"name": "r²SCAN", "program": "dft", "known_error": "On alloys and other crystals with few anions or none in our tests, it missed measured formation enthalpies by 0.05 eV per atom and volumes by 1.5% on average. Its competing phases and elements may have used one too. Put on one zero, their energies agreed within 0.13 meV per atom in nine of ten, but about one magnetic run in fifty ended in another state."}, "notes": ["A learned potential took the relaxation's first steps, and DFT finished it. No distortion of lower symmetry was looked for, except any that an order of spins or orbitals brings, so the crystal may be unstable against one.", "The hull is built from a list of measured and predicted phases of these elements, in the same method. Most of those were relaxed by a learned potential and then loosely by DFT, which in a few left the potential's cell as it was.", "The states at the Fermi level are averaged over about 0.1 eV.", "A label such as Ge1 counts that element's sites, in the structure's order.", "Our list of phases has no other structure of this formula, so none was compared."], "values": {"formation_energy_eV_per_atom": -0.633, "energy_above_hull_meV_per_atom": 8, "cohesive_energy_eV_per_atom": 3.14, "band_gap_eV": 0.0, "states_at_fermi_level_per_eV_per_atom": 0.05, "unenhanced_sommerfeld_coefficient_mJ_per_K2_per_mol_of_atoms": 0.12, "density_g_per_cm3": 4.2, "volume_Å3_per_atom": 27.57, "magnetic_order": "none", "dimensions_of_bonding": 3, "is_polar": true, "nearest_neighbours_Å": {"Mg–Ge": 2.82, "Sr–Ge": 3.39, "Ba–Ge": 3.43}, "neighbours": {"Ba": "5 Ge (4 at 3.43 and 1 at 3.44 Å), 4 Mg at 3.53 Å and 4 Sr at 4.13 Å", "Sr": "5 Ge (4 at 3.39 and 1 at 3.57 Å), 4 Mg at 3.45 Å and 4 Ba at 4.13 Å [1 more Ge at 4.19 Å]", "Mg": "4 Ge (2 at 2.82 and 2 at 2.84 Å), 4 Mg at 3.26 Å, 2 Sr at 3.45 Å and 2 Ba at 3.53 Å", "Ge1": "4 Mg at 2.84 Å, 4 Sr at 3.39 Å and 1 Ba at 3.44 Å", "Ge2": "4 Mg at 2.82 Å, 4 Ba at 3.43 Å and 1 Sr at 3.57 Å [1 more Sr at 4.19 Å]"}, "lowest_mixture_of_other_formulas": [{"formula": "BaMgGe", "space_group": "P4/nmm", "share_of_atoms": 0.5, "formation_energy_eV_per_atom": -0.643, "structure_is_from": "the Materials Project"}, {"formula": "SrMgGe", "space_group": "P4/nmm", "share_of_atoms": 0.5, "formation_energy_eV_per_atom": -0.64, "structure_is_by_analogy": true}], "energy_above_that_mixture_meV_per_atom": 8}, "structure": {"cell": {"a": 4.617, "c": 7.762}, "sites": [["Ba", "1a", 0, 0, 0], ["Sr", "1b", 0.5, 0.5, 0.3253], ["Mg", "2c", 0.5, 0, 0.656], ["Ge", "1a", 0, 0, 0.4428], ["Ge", "1b", 0.5, 0.5, 0.865]], "relaxed_in": "r²SCAN", "before_relaxation": {"source": "a calculated one from the Open Quantum Materials Database", "space_group": "P4mm", "cell": {"a": 4.638, "c": 7.744}, "sites": [["Ba", "1a", 0, 0, 0], ["Sr", "1b", 0.5, 0.5, 0.3194], ["Mg", "2c", 0.5, 0, 0.6582], ["Ge", "1a", 0, 0, 0.4385], ["Ge", "1b", 0.5, 0.5, 0.878]]}}, "notes_on_the_results": {"notes": ["The formation energy is relative to bcc Ba, fcc Sr (ferromagnetic in r²SCAN, unlike the real metal; the moments lower that metal by about 8 meV per Sr atom), hcp Mg and diamond Ge.", "No moments survive from a start with parallel spins.", "It has no gap, as the valence and conduction bands overlap, by at least 0.28 eV."]}, "run_times": {"relaxation_and_ground_state": ["The learned potential PET-MAD, first guess at the structure, which DFT may not use (6 atoms): 8 s on 4 vCPUs (AMD EPYC).", "r²SCAN single point, 4 runs (6 atoms): from 8 s (192 k-points, light settings) to 17 s (512 k-points) on 4 vCPUs (AMD EPYC), summing to 48 s.", "r²SCAN relaxation (6 atoms, 216 k-points, 4 steps): 18 s on 4 vCPUs (AMD EPYC).", "r²SCAN single point with band energies, 3 runs (6 atoms, 294 k-points): from 10 s (bands at 11 k-points) to 22 s (bands at 138 k-points) on 4 vCPUs (AMD EPYC), summing to 46 s.", "r²SCAN single point with band energies (6 atoms, 294 k-points, bands at 403 k-points): 14 s on 16 vCPUs (AMD EPYC).", "Together these used 12 vCPU-minutes."]}}